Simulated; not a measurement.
{"series": "Capture at the levels of v_O–H_i in Hf₀.₅Zr₀.₅O₂ in hafnia's polar orthorhombic form, with Hf and Zr in alternate (001) planes", "what_changes": "the charge", "about": "These values are gathered from the members' own records, and the series may have further members that aren't given here. A pair of members is compared in the methods that have both. The methods disagree on it if two put it in opposite orders, each by more than any stated margin, and it's otherwise too close to tell if one is within that margin. Signs are counted likewise. A percentage is null where the mean size is within the margin. Agreement between methods doesn't show that they're right.", "quantities": [{"quantity": "the level above the valence band, in eV", "methods_and_checks": ["DFT, in supercells of 120 to 224 sites, with the screened hybrid HSE06, r²SCAN with 1/ε∞ of exact exchange (DD-r²SCAN), the middle-range hybrid HISS and plain r²SCAN. Each has its own band edges and its own curves, along the line between the two charges' minima. A small v is a vacancy. HSE06's levels passed their lab check, missing 55 measured ones, mostly in Si, Ge and GaN, by 0.13 eV on average (10% of the gap), while HISS's and r²SCAN's failed it. HSE06's differences within a host missed by 0.14 eV, nearly their own mean size, its only three in oxides were about 0.4 eV too shallow, and no gate oxide or silicon nitride was checked."], "members": [{"member": "(+3/+2)", "note": "It lies on site 2 of O's 4 kinds (2 Hf and 1 Zr at a mean 2.11 Å in the crystal). +2 is never the stable charge. Its own record has further notes.", "HSE06": 3.73, "DD-r²SCAN": 4.07, "HISS": 4.35, "r²SCAN": 2.92}, {"member": "(+1/0)", "note": "It lies on site 1 of O's 4 kinds (1 Hf and 2 Zr at a mean 2.11 Å in the crystal). 0 is never the stable charge.", "HSE06": 5.0, "DD-r²SCAN": 5.37, "HISS": 5.64, "r²SCAN": 4.15}, {"member": "(0/-1)", "note": "It lies on site 3 of O's 4 kinds (2 Hf and 2 Zr at a mean 2.19 Å in the crystal). 0 is never the stable charge. Its own record has further notes.", "HSE06": 4.77, "DD-r²SCAN": 5.18, "HISS": 5.46, "r²SCAN": 3.99}, {"member": "(-2/-3)", "note": "It lies on site 1 of O's 4 kinds (1 Hf and 2 Zr at a mean 2.11 Å in the crystal). Its own record has further notes. It's outside the gap in r²SCAN.", "HSE06": 5.4, "DD-r²SCAN": 5.87, "HISS": 6.16, "r²SCAN": 4.62}], "agreement": {"margin": 0.03, "all methods": {"on_each_member's_sign": {"agree": 4, "disagree": 0}, "on_each_pair's_order": {"agree": 6, "disagree": 0}}, "DD-r²SCAN against HSE06": {"on_each_member's_sign": {"agree": 4, "disagree": 0}, "on_each_pair's_order": {"agree": 6, "disagree": 0}, "mean_difference": 0.398, "mean_absolute_difference_as_percent_of_the_mean_size": 8.4, "mean_absolute_difference_in_changes_between_members_as_percent_of_their_mean_size": 8.2}, "HISS against HSE06": {"on_each_member's_sign": {"agree": 4, "disagree": 0}, "on_each_pair's_order": {"agree": 6, "disagree": 0}, "mean_difference": 0.677, "mean_absolute_difference_as_percent_of_the_mean_size": 14.3, "mean_absolute_difference_in_changes_between_members_as_percent_of_their_mean_size": 9.0}, "r²SCAN against HSE06": {"on_each_member's_sign": {"agree": 4, "disagree": 0}, "on_each_pair's_order": {"agree": 6, "disagree": 0}, "mean_difference": -0.805, "mean_absolute_difference_as_percent_of_the_mean_size": 17.0, "mean_absolute_difference_in_changes_between_members_as_percent_of_their_mean_size": 4.6}}}, {"quantity": "the mean of the two charges' relaxation energies, in eV", "methods_and_checks": ["DFT, in supercells of 120 to 224 sites, with the screened hybrid HSE06, r²SCAN with 1/ε∞ of exact exchange (DD-r²SCAN), the middle-range hybrid HISS and plain r²SCAN. Each has its own band edges and its own curves, along the line between the two charges' minima. A small v is a vacancy. These missed their lab check: 20 in HSE06, mostly in GaN, were too large by 0.17 eV on average (53% of their mean), as an offset and not a factor, though changes within a host were good to 28%."], "members": [{"member": "(+3/+2)", "note": "It lies on site 2 of O's 4 kinds (2 Hf and 1 Zr at a mean 2.11 Å in the crystal). +2 is never the stable charge. Its own record has further notes.", "HSE06": 1.18, "DD-r²SCAN": 1.22, "HISS": 1.28, "r²SCAN": 1.1}, {"member": "(+1/0)", "note": "It lies on site 1 of O's 4 kinds (1 Hf and 2 Zr at a mean 2.11 Å in the crystal). 0 is never the stable charge. HSE06's and r²SCAN's rest on an extended curve.", "DD-r²SCAN": 0.9, "HISS": 0.97, "r²SCAN": 0.79}, {"member": "(0/-1)", "note": "It lies on site 3 of O's 4 kinds (2 Hf and 2 Zr at a mean 2.19 Å in the crystal). 0 is never the stable charge. Its own record has further notes.", "HSE06": 1.01, "DD-r²SCAN": 1.02, "HISS": 1.09, "r²SCAN": 0.88}, {"member": "(-2/-3)", "note": "It lies on site 1 of O's 4 kinds (1 Hf and 2 Zr at a mean 2.11 Å in the crystal). Its own record has further notes. r²SCAN's rests on an extended curve.", "HSE06": 0.91, "DD-r²SCAN": 0.94, "HISS": 0.98, "r²SCAN": 0.8}]}, {"quantity": "the classical barrier to capturing an electron, in eV, where the level is in the gap and the curves give one under 2.5", "methods_and_checks": ["DFT, in supercells of 120 to 224 sites, with the screened hybrid HSE06, r²SCAN with 1/ε∞ of exact exchange (DD-r²SCAN), the middle-range hybrid HISS and plain r²SCAN. Each has its own band edges and its own curves, along the line between the two charges' minima. A small v is a vacancy. These missed their lab check: half of 16 in HSE06 were 0.12 to 2.3 eV where the measured activation energy is under 0.09, so a high one doesn't show that the real capture is slow."], "members": [{"member": "(+3/+2)", "note": "It lies on site 2 of O's 4 kinds (2 Hf and 1 Zr at a mean 2.11 Å in the crystal). +2 is never the stable charge. Its own record has further notes. HSE06's, DD-r²SCAN's, HISS's and r²SCAN's rest on an extended curve.", "r²SCAN": 0.07}, {"member": "(+1/0)", "note": "It lies on site 1 of O's 4 kinds (1 Hf and 2 Zr at a mean 2.11 Å in the crystal). 0 is never the stable charge. HSE06's, DD-r²SCAN's and r²SCAN's rest on an extended curve.", "HSE06": 0.01, "DD-r²SCAN": 0.01, "HISS": 0.0, "r²SCAN": 0.05}, {"member": "(0/-1)", "note": "It lies on site 3 of O's 4 kinds (2 Hf and 2 Zr at a mean 2.19 Å in the crystal). 0 is never the stable charge. Its own record has further notes. DD-r²SCAN's rests on an extended curve.", "HSE06": 0.0, "DD-r²SCAN": 0.01, "HISS": 0.0, "r²SCAN": 0.05}, {"member": "(-2/-3)", "note": "It lies on site 1 of O's 4 kinds (1 Hf and 2 Zr at a mean 2.11 Å in the crystal). Its own record has further notes.", "DD-r²SCAN": 0.06}]}, {"quantity": "the classical barrier to capturing a hole, in eV, where the level is in the gap and the curves give one under 2.5", "methods_and_checks": ["DFT, in supercells of 120 to 224 sites, with the screened hybrid HSE06, r²SCAN with 1/ε∞ of exact exchange (DD-r²SCAN), the middle-range hybrid HISS and plain r²SCAN. Each has its own band edges and its own curves, along the line between the two charges' minima. A small v is a vacancy. These missed their lab check: half of 16 in HSE06 were 0.12 to 2.3 eV where the measured activation energy is under 0.09, so a high one doesn't show that the real capture is slow."], "members": [{"member": "(+3/+2)", "note": "It lies on site 2 of O's 4 kinds (2 Hf and 1 Zr at a mean 2.11 Å in the crystal). +2 is never the stable charge. Its own record has further notes."}, {"member": "(+1/0)", "note": "It lies on site 1 of O's 4 kinds (1 Hf and 2 Zr at a mean 2.11 Å in the crystal). 0 is never the stable charge. HSE06's is over 2.5."}, {"member": "(0/-1)", "note": "It lies on site 3 of O's 4 kinds (2 Hf and 2 Zr at a mean 2.19 Å in the crystal). 0 is never the stable charge. Its own record has further notes. HSE06's is over 2.5."}, {"member": "(-2/-3)", "note": "It lies on site 1 of O's 4 kinds (1 Hf and 2 Zr at a mean 2.11 Å in the crystal). Its own record has further notes. HSE06's is over 2.5."}]}]}